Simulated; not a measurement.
{"material": "HfO2 with Gd on 12.5% of the cation sites, Ce on 6.25% of the cation sites and compensating vacancies on 3.12% of the O sites, stress-free", "series": ["Fluorite oxides with 4 Gd on cation sites, 2 Ce on cation sites and 2 anion vacancies, in a cell of 32 formula units, stress-free: the host changes", "HfO2 with 4 X on cation sites, 2 Ce on cation sites and 2 anion vacancies, in a cell of 32 formula units, stress-free: the element X changes", "HfO2 with 4 Gd on cation sites, 2 X on cation sites and 2 anion vacancies, in a cell of 32 formula units, stress-free: the element X changes", "HfO2 with 2n Gd on cation sites, n Ce on cation sites and n anion vacancies, in a cell of 32 formula units, stress-free: the number n changes"], "method": "Plane-wave PAW DFT in our DFT code, with static nuclei, in a neutral periodic cell of 32 formula units, Hf26Gd4Ce2O62. Structures were searched with the learned potential PET-MAD, which also proposed the steps, and relaxed on r²SCAN+rVV10's forces at the k-point (¼, ¼, ¼). Values in r²SCAN, PBEsol and LDA are each relaxed again in that functional, on its own lattice, and HSE06's are single points on the r²SCAN+rVV10 structures. Energies, gaps and charges are taken on four k-points that include Γ, after a search for lower electronic states, which also tries spin in the main method, and in the others if the gap is narrow. A gap is between the last filled and the first empty level there, a defect's included. The smooth cutoff is centred at 570 eV, or 510 eV in HSE06. The cell's edges are free and its angles held. The polar phase's long axis is a, its polar and spacer layers alternate along b, and its polar axis is c. Space groups are those of the pure oxides. The starting state was tested for a plateau by relaxing its atoms further, towards 0.001 eV/Å, and then its cell if they moved, and any fall of over 0.5 meV per formula unit was kept. The reversed states and any minimum on a route weren't tested so. The cations are in one fixed quasi-random arrangement. The 4f shell of Gd is held in the core. Coordinations are Hoppe's effective ones, with their weighted bond lengths. The dopants' and vacancies' sites aren't searched again in the reversed state, so it can differ in energy. Uniform reversal is a climbing elastic band on which the rows of anions along c are held in step, as is the ions' net shift along a and b. The atoms are otherwise free. A barrier is its top over the starting state. That top wasn't tested for a second unstable direction, so a lower way may lie beside it. The polarisation is half the charge that a reversal moves along c, by Berry phases. Those phases, and the images' and the reversed state's energies, are at (¼, ¼, ¼). The steepest slope is the field along c at which the band's own path would run downhill throughout. Nothing is relaxed in a field, so it only estimates the intrinsic coercive field. Real films switch by nuclei and moving walls, at lower fields.", "known_errors": ["The checks against measurements give mean differences, for r²SCAN+rVV10 unless another method is named. Our marks were set beforehand. A value's is in brackets, and changes between compositions or stresses have to be within 50% of their size, with 80% going the right way.", "The polarisation by the tetragonal route, against spontaneous ones inferred from Y-doped HfO2 films: 12% off on 3 values (mark 20%). This met our marks.", "That polarisation, against √3 times the remanent one of (111) HfO2 films with Ce, Y or Zr: 2.1 times as large on 5 values (mark 20%); the changes are 46% off; 2 of 2 go the right way. This missed our marks. A remanent value counts only the part of a film that is polar and switches.", "The steepest slope of a uniform reversal's energy against its polarisation, on the route where it's least, against the coercive fields along c of (111) HfO2 films with Ce, Y or Zr: 7.7 times as large on 5 values (mark 50%). This missed our marks. Films switch by nuclei and moving walls.", "Barriers have no measured values. Other dopants weren't checked, nor the effects of vacancies or strain.", "VASP's r²SCAN+rVV10 differs by 4% on 22 barriers (of 74 meV per formula unit on average).", "In undoped crystals, on 24 barriers (of 106 meV per formula unit on average), the differences from the RPA are 5% for r²SCAN+rVV10, 7% for r²SCAN, 5% for PBEsol, 9% for LDA and 12% for HSE06.", "The free path is searched twice, the second time harder, and the lower sound one is kept. ", "Our DFT code warns that the Berry phases' mesh is coarse, but 2×2×4 k-points changed 15 polarisations by 0.3% at most.", "Another quasi-random arrangement of the dopants changed 48 uniform barriers by 11% on average, and 37 meV per formula unit at most."], "doubts": ["Some of these results are doubtful; see the notes after them."], "starting_state": {"r²SCAN+rVV10": {"a_b_c_A": [5.234, 5.12, 5.129], "volume_per_cation_site_A3": 34.36, "by_element": {"Gd": {"coordination": 6.8, "bond_A": 2.324, "bader_charge_e": 2.2}, "Hf": {"coordination": 6.6, "bond_A": 2.129, "bader_charge_e": 2.73}, "Ce": {"coordination": 7.6, "bond_A": 2.318, "bader_charge_e": 2.4}, "O": {"coordination": 3.4, "bond_A": 2.154, "bader_charge_e": -1.36}}, "mean_anion_shifts_from_fluorite_A": {"tetragonal_along_a": 0.267, "polar_along_c": 0.16, "antipolar_along_c": 0.168}}, "gap_eV": {"r²SCAN+rVV10": 2.07, "HSE06": 3.52}}, "uniform_reversal": {"by the tetragonal structure": {"motion": "The threefold oxygens go back through their fluorite sites, and the same layers end polar.", "no_band_to_a_reversed_state": "In r²SCAN+rVV10 the reversed state relaxed to a structure nearer to the tetragonal phase. It ended 0.30 Å rms from the pure tetragonal phase, with 1 atom over 0.7 Å from its sites, and 17% of the way to the antipolar phase.", "r²SCAN+rVV10": {"tetragonal_minimum": "a distorted one, in which only 62% of the Hf and Zr that could have eight bonds keep them", "anions'_mean_travel_against_the_cations_A": 0.138, "effective_charge_of_an_anion_over_that_travel_e": -1.97, "images": {"charge_switched_uC_per_cm2": [0.0, 4.2, 9.3, 14.5, 17.5, 21.5, 24.4], "energy_meV_per_formula_unit": [0.0, 4.2, 11.2, 14.7, 13.3, 7.9, 4.5], "largest_force_left_eV_per_A": 0.07}}, "top": {"r²SCAN+rVV10": {"a_b_c_A": [5.211, 5.124, 5.134], "volume_per_cation_site_A3": 34.27, "by_element": {"Gd": {"coordination": 7.1, "bond_A": 2.33, "bader_charge_e": 2.21}, "Hf": {"coordination": 6.4, "bond_A": 2.129, "bader_charge_e": 2.73}, "Ce": {"coordination": 7.8, "bond_A": 2.324, "bader_charge_e": 2.41}, "O": {"coordination": 3.3, "bond_A": 2.156, "bader_charge_e": -1.36}}, "mean_anion_shifts_from_fluorite_A": {"tetragonal_along_a": 0.227, "polar_along_c": 0.074, "antipolar_along_c": 0.085}}, "gap_eV": {"r²SCAN+rVV10": 2.17, "HSE06": 3.63}}}, "with the layers changing roles": {"motion": "The spacer layers turn polar as the polar ones turn into spacers. Halfway is the Pbcn structure, or the tetragonal one where the antipolar shift vanishes.", "no_band_to_a_reversed_state": "In r²SCAN+rVV10 the reversed state relaxed to a structure nearer to the tetragonal phase. It ended 0.33 Å rms from the pure tetragonal phase, with 2 atoms over 0.7 Å from its sites, and 20% of the way to the polar phase."}, "across the cation planes": {"motion": "The threefold oxygens go on through a plane of cations, by the Pbcm structure. That moves charge the opposite way to the other two routes.", "no_band_to_a_reversed_state": "In r²SCAN+rVV10 the reversed state distorted past our own limits for counting it as that phase, or changed its variant. It ended 0.37 Å rms from the pure polar phase, with 7 atoms over 0.7 Å from its sites, and 38% of the way to the antipolar phase."}}, "notes_on_the_results": {"doubts": ["The cell that is listed as the polar phase is strongly distorted, and lies 41% of the way to the tetragonal phase. The other energies count from it.", "In PBEsol, the polar phase distorted past our own limits for counting it as that phase, or changed its variant. It ended 0.33 Å rms from the pure polar phase, with 7 atoms over 0.7 Å from its sites, and 41% of the way to the tetragonal phase.", "In LDA, the polar phase distorted past our own limits for counting it as that phase, or changed its variant. It ended 0.33 Å rms from the pure polar phase, with 7 atoms over 0.7 Å from its sites, and 42% of the way to the tetragonal phase."]}, "run_times": ["tighter r²SCAN+rVV10 relaxations of the phases in our DFT code, 12 runs (94 atoms): 73 to 380 s each on 8 vCPUs (AMD EPYC, AMD EPYC 9755, Intel Xeon).", "one route's r²SCAN+rVV10 relaxations and elastic bands in our DFT code, with starts and steps from PET-MAD, 3 runs (94 atoms): 394 to 3,461 s each on 8 vCPUs (Intel Xeon).", "r²SCAN+rVV10 single points in our DFT code, with a search for lower electronic states and Bader charges (94 atoms): 2,131 s on 8 vCPUs (Intel Xeon).", "the phases, bands and saddle relaxed again in r²SCAN, in our DFT code, with steps from PET-MAD (94 atoms): 444 s on 8 vCPUs (Intel Xeon).", "tighter r²SCAN relaxations of the phases in our DFT code (94 atoms): 299 s on 8 vCPUs (Intel Xeon).", "r²SCAN single points in our DFT code, with a search for lower electronic states (94 atoms): 364 s on 8 vCPUs (Intel Xeon).", "the phases, bands and saddle relaxed again in PBEsol, in our DFT code, with steps from PET-MAD (94 atoms): 332 s on 8 vCPUs (Intel Xeon).", "tighter PBEsol relaxations of the phases in our DFT code (94 atoms): 140 s on 8 vCPUs (AMD EPYC).", "PBEsol single points in our DFT code, with a search for lower electronic states (94 atoms): 238 s on 8 vCPUs (Intel Xeon).", "the phases, bands and saddle relaxed again in LDA, in our DFT code, with steps from PET-MAD (94 atoms): 345 s on 8 vCPUs (Intel Xeon).", "tighter LDA relaxations of the phases in our DFT code (94 atoms): 176 s on 8 vCPUs (Intel Xeon).", "LDA single points in our DFT code, with a search for lower electronic states (94 atoms): 160 s on 8 vCPUs (Intel Xeon).", "HSE06 single points in our DFT code, with a search for lower electronic states (94 atoms): 4,262 s on 16 vCPUs (Intel Xeon).", "r²SCAN+rVV10 single points in our DFT code, with a search for lower electronic states and Berry phases (94 atoms): 642 s on 8 vCPUs (AMD EPYC).", "r²SCAN+rVV10 single points in our DFT code, with a search for lower electronic states, 2 runs (94 atoms): 251 to 454 s each on 8 vCPUs (Intel Xeon)."]}